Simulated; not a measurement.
{"material": "amorphous SiO₂/largely crystalline HfO₂ with an oxide layer of 75% Zr and 25% Ti", "family": "dipole layers between amorphous silica and largely crystalline hafnia", "design": {"dopant": "Zr", "codopant": "Ti", "share": 25}, "added_cations_1e14_per_cm2": {"Ti": 1.81, "Zr": 5.44}, "method": "Learned potentials made this structure. NEP89 quenched the two films, and PET-MAD relaxed them, and then, with every mass set to 25 u, melted the middle of the stack at 5000 K, held it at 3200 K for 4.5 ps, cooled it to 1400 K in 9 ps and then to 100 K, and relaxed it. r²SCAN at 500 eV (PAW, Γ point, dipole correction) then relaxed it for up to 12 steps, towards 0.12 eV/Å. Atoms tagged 0 stayed where the potentials put them, and those tagged 2 moved as one body. The undoped stacks' and crystalline oxides' values were calculated beforehand in the DFT code, with the same PAW files. A threshold shift is the vacuum step of a blank, which is the same stack with a layer of HfO₂, less this stack's.", "check_against_measurements": "This method missed its check: for six elements, differences between mean shifts were 0.32 V off, where 0.25 was allowed and predicting no change gives 0.44. That supports a large change's direction, and not its size. The other quantities are unchecked. Measured with Ti alone, in other stacks: about +0.25 V for 1 nm of its oxide (Maeng et al., Applied Physics Letters 96, 082905, 2010). No measured shift was compared for Zr.", "limits": "There is no silicon channel, gate metal or fixed charge, and the layer was put at the interface by hand. The potentials have no explicit long-range electrostatics. PET-MAD's energies favour large dipoles more than r²SCAN's do, so it probably exaggerates differences between layers. The slab's free faces can set its gap. The melt's height is fixed by an assumed volume for each oxide, which the added thickness mostly repeats.", "note": "This is one small glass. Its step scatters from glass to glass by 0.6 to 1.2 V, depending on the layer, so only the mean of many is a prediction. A state's shares are as the DFT code divides it among the atoms, and another division would give other shares.", "zero_of_the_shifts": "The blank only adds HfO₂ to HfO₂, which should shift nothing, yet its vacuum step lies 0.26 ± 0.05 V from that of the stack with no layer, for an unknown cause. So the zero of these shifts is unsure by about that much, and those from the blank were mostly more negative than the measured ones. This layer's mean shift is negative from the blank and positive from the stack with no layer, so the calculation doesn't show which way it moves a threshold.", "threshold_shift_of_all_cells_V": {"mean": -0.047, "standard_error": 0.061, "cells": 127, "mean_from_the_stack_with_no_layer": 0.218}, "r2SCAN": {"vacuum_step_hafnia_less_silica_eV": -1.711, "slab_gap_eV": 3.61, "highest_filled_state_shares": {"O": 0.95, "Si": 0.02, "Hf": 0.01, "Zr": 0.02, "Ti": 0.0}, "lowest_empty_state_shares": {"O": 0.22, "Si": 0.02, "Hf": 0.01, "Zr": 0.03, "Ti": 0.73}, "threshold_shift_V": 0.657, "largest_force_left_eV_per_angstrom": 0.099, "dopants": {"Ti": {"effective_coordination_number": 3.77, "oxygen_bond_angstrom": 1.84, "share_of_its_oxygens_on_Si": 0.57, "share_of_its_oxygens_on_Hf": 0.29}, "Zr": {"effective_coordination_number": 5.61, "oxygen_bond_angstrom": 2.107, "share_of_its_oxygens_on_Si": 0.24, "share_of_its_oxygens_on_Hf": 0.72}}, "Si_O_Si_bridges": 40, "oxygens_on_one_Si": 16, "O_O_bonds": 0}, "structure_from_the_learned_potentials": {"cell_angstrom": [10.5, 10.5, 29.0], "elements": "O Si O O O Si Si Si Si O O Si O O Si O O Si O O O Si O O O O O Si Si Si O O O O O Si O Si O Si O O O Si Si O O O Si Si O O Si O Si O O O O O O Si O O Si O O O O O O Si Hf O O Hf O Hf O Hf O O Hf O Hf O O O O O Hf Hf Hf O O Hf O O O Hf O Hf O Hf O O O O Hf Hf Hf Hf O Hf O O O Hf O O O O O Hf O Hf O O O O Hf O O O O Hf O O O O O Hf O O Zr O Zr O Ti O Zr O O O O Zr O O Zr O O O O Ti O O O Zr", "tags": "000101101000011110101101111000110100010111000001100111101000011001010111222211211122221111112221221122221111221112222112212122111112211121222211111111111111111111111111", "positions_angstrom": [[9.705, 2.914, 5.214], [5.353, 4.503, 6.625], [2.316, 9.972, 5.738], [6.171, 3.653, 10.496], [0.91, 6.389, 7.554], [0.005, 8.072, 10.436], [3.705, 7.384, 12.766], [0.956, 6.766, 5.955], [0.111, 5.511, 15.554], [6.154, 0.969, 7.82], [7.594, 1.298, 5.652], [10.492, 2.656, 8.364], [0.578, 3.699, 7.269], [7.083, 8.525, 10.346], [4.912, 2.736, 10.942], [10.495, 7.937, 12.061], [2.272, 10.274, 10.198], [9.18, 1.547, 5.99], [5.204, 10.02, 9.97], [6.654, 5.392, 6.245], [9.772, 2.574, 12.451], [2.038, 0.482, 11.646], [1.204, 1.643, 8.742], [1.069, 4.419, 11.738], [1.351, 7.371, 9.826], [1.506, 1.96, 11.29], [4.775, 8.984, 18.098], [7.882, 5.614, 7.251], [3.874, 9.891, 6.275], [2.011, 6.292, 8.74], [6.725, 2.103, 15.208], [6.559, 6.167, 9.979], [5.508, 2.968, 6.108], [2.42, 5.03, 9.638], [10.183, 0.298, 5.641], [0.75, 9.684, 6.204], [4.953, 0.424, 5.572], [7.694, 7.27, 9.553], [9.308, 1.839, 7.589], [2.565, 4.813, 11.263], [10.357, 9.678, 10.048], [3.698, 3.682, 11.439], [0.666, 5.363, 5.132], [6.073, 1.426, 6.254], [3.725, 6.947, 6.437], [9.153, 5.271, 6.406], [5.13, 4.514, 8.246], [5.567, 1.98, 12.193], [0.306, 3.055, 11.322], [10.303, 4.247, 5.947], [4.221, 5.457, 5.98], [10.103, 3.236, 9.838], [1.024, 0.022, 9.18], [6.68, 7.976, 16.148], [6.336, 4.704, 9.335], [3.804, 10.355, 7.839], [9.008, 9.355, 16.12], [2.442, 7.147, 5.501], [4.506, 8.368, 6.2], [0.769, 9.697, 7.837], [0.193, 8.203, 5.738], [5.727, 9.027, 11.116], [4.547, 7.955, 11.504], [7.91, 7.113, 7.901], [4.909, 0.551, 8.789], [4.356, 5.973, 16.985], [7.689, 4.542, 8.472], [4.439, 1.872, 9.641], [3.37, 6.848, 8.034], [2.982, 6.068, 12.186], [9.232, 7.162, 10.021], [8.072, 8.325, 16.879], [0.905, 6.54, 23.43], [0.896, 2.537, 21.861], [0.905, 5.063, 22.046], [4.403, 1.286, 23.442], [4.589, 0.981, 17.828], [0.888, 2.407, 19.615], [2.654, 5.389, 23.862], [9.83, 5.274, 18.366], [8.032, 4.1, 18.29], [8.173, 0.51, 13.613], [6.152, 3.949, 22.336], [6.155, 0.137, 23.868], [0.901, 1.282, 23.441], [7.901, 10.316, 22.047], [3.212, 3.27, 15.86], [0.595, 9.788, 14.925], [1.068, 5.916, 19.426], [1.809, 0.842, 16.738], [8.044, 3.028, 16.416], [6.192, 10.422, 18.652], [7.903, 6.538, 23.432], [4.399, 7.786, 21.854], [0.903, 10.318, 22.04], [4.916, 2.398, 16.328], [2.652, 2.579, 23.816], [7.898, 2.539, 21.856], [9.686, 3.52, 20.148], [10.328, 0.119, 16.987], [6.155, 7.829, 23.809], [7.902, 1.287, 23.44], [4.404, 10.314, 22.053], [2.653, 3.947, 22.34], [1.028, 3.591, 17.932], [9.147, 6.182, 19.969], [2.525, 1.068, 19.415], [6.328, 6.784, 19.067], [6.152, 9.2, 22.337], [9.652, 9.203, 22.326], [2.838, 9.92, 17.938], [6.186, 0.819, 13.58], [2.467, 8.353, 13.39], [4.403, 6.533, 23.437], [2.646, 7.832, 23.807], [9.645, 2.583, 23.818], [7.898, 7.788, 21.847], [1.01, 7.927, 19.695], [4.529, 0.858, 14.946], [9.654, 5.394, 23.86], [4.402, 5.062, 22.046], [1.556, 1.753, 14.327], [9.653, 7.834, 23.797], [4.454, 7.662, 19.693], [4.399, 2.535, 21.857], [2.651, 9.2, 22.332], [6.104, 1.27, 20.077], [6.202, 3.807, 20.111], [2.598, 3.591, 20.189], [7.752, 9.241, 18.242], [8.038, 7.755, 19.751], [9.654, 0.139, 23.858], [6.153, 5.387, 23.86], [9.723, 8.87, 20.217], [0.055, 6.808, 14.587], [7.816, 2.598, 19.696], [2.648, 0.137, 23.861], [6.212, 4.026, 16.565], [7.902, 5.066, 22.044], [0.905, 7.788, 21.843], [6.15, 2.58, 23.811], [9.651, 3.951, 22.341], [7.38, 1.625, 17.87], [2.731, 8.984, 20.222], [4.161, 2.257, 19.738], [4.113, 5.705, 19.549], [5.826, 4.965, 18.36], [4.268, 3.527, 18.171], [0.631, 8.31, 13.673], [10.014, 1.237, 18.684], [4.699, 7.673, 16.05], [0.905, 4.256, 14.934], [8.797, 7.085, 17.665], [9.228, 4.786, 16.146], [3.25, 9.155, 16.021], [9.989, 1.059, 13.727], [0.835, 10.357, 12.594], [3.334, 0.354, 12.582], [2.643, 0.002, 14.47], [4.558, 7.185, 14.131], [6.084, 9.66, 12.54], [0.894, 9.284, 18.108], [9.752, 1.838, 15.8], [1.504, 2.782, 15.82], [2.738, 7.499, 18.379], [6.142, 9.033, 20.253], [0.84, 5.965, 16.948], [2.613, 5.304, 18.213]]}, "structure_after_r2SCAN": {"cell_angstrom": [10.5, 10.5, 29.0], "elements": "O Si O O O Si Si Si Si O O Si O O Si O O Si O O O Si O O O O O Si Si Si O O O O O Si O Si O Si O O O Si Si O O O Si Si O O Si O Si O O O O O O Si O O Si O O O O O O Si Hf O O Hf O Hf O Hf O O Hf O Hf O O O O O Hf Hf Hf O O Hf O O O Hf O Hf O Hf O O O O Hf Hf Hf Hf O Hf O O O Hf O O O O O Hf O Hf O O O O Hf O O O O Hf O O O O O Hf O O Zr O Zr O Ti O Zr O O O O Zr O O Zr O O O O Ti O O O Zr", "tags": "000101101000011110101101111000110100010111000001100111101000011001010111222211211122221111112221221122221111221112222112212122111112211121222211111111111111111111111111", "positions_angstrom": [[9.705, 2.914, 5.214], [5.353, 4.503, 6.625], [2.316, 9.972, 5.738], [6.179, 3.678, 10.499], [0.91, 6.389, 7.554], [0.037, 8.069, 10.432], [3.856, 7.313, 12.686], [0.956, 6.766, 5.955], [0.453, 5.413, 15.43], [6.154, 0.969, 7.82], [7.594, 1.298, 5.652], [10.492, 2.656, 8.364], [0.578, 3.699, 7.269], [7.15, 8.556, 10.29], [4.962, 2.708, 10.934], [10.574, 7.898, 12.052], [2.322, 10.273, 10.134], [9.18, 1.547, 5.99], [5.242, 10.036, 9.971], [6.654, 5.392, 6.245], [9.816, 2.611, 12.481], [2.132, 0.46, 11.589], [1.204, 1.643, 8.742], [1.125, 4.403, 11.724], [1.383, 7.38, 9.82], [1.495, 1.916, 11.294], [5.144, 8.872, 17.959], [7.882, 5.614, 7.251], [3.874, 9.891, 6.275], [2.011, 6.292, 8.74], [7.045, 2.011, 15.084], [6.588, 6.18, 9.978], [5.508, 2.968, 6.108], [2.438, 5.014, 9.618], [10.183, 0.298, 5.641], [0.75, 9.684, 6.204], [4.953, 0.424, 5.572], [7.732, 7.27, 9.541], [9.308, 1.839, 7.589], [2.621, 4.768, 11.234], [10.386, 9.677, 10.058], [3.722, 3.611, 11.45], [0.666, 5.363, 5.132], [6.073, 1.426, 6.254], [3.725, 6.947, 6.437], [9.153, 5.271, 6.406], [5.13, 4.514, 8.246], [5.698, 1.921, 12.124], [0.333, 3.057, 11.316], [10.303, 4.247, 5.947], [4.221, 5.457, 5.98], [10.112, 3.234, 9.843], [1.037, 0.021, 9.169], [7.034, 7.831, 16.0], [6.336, 4.72, 9.332], [3.804, 10.355, 7.839], [9.356, 9.232, 15.977], [2.442, 7.147, 5.501], [4.506, 8.368, 6.2], [0.769, 9.697, 7.837], [0.193, 8.203, 5.738], [5.799, 9.022, 11.074], [4.65, 7.912, 11.417], [7.91, 7.113, 7.901], [4.909, 0.551, 8.789], [4.718, 5.853, 16.854], [7.689, 4.542, 8.472], [4.446, 1.873, 9.633], [3.37, 6.848, 8.034], [3.081, 6.024, 12.128], [9.268, 7.152, 10.018], [8.434, 8.182, 16.726], [1.298, 6.389, 23.284], [1.29, 2.387, 21.716], [1.298, 4.912, 21.9], [4.796, 1.135, 23.296], [4.976, 0.88, 17.691], [1.283, 2.278, 19.475], [3.048, 5.238, 23.716], [10.197, 5.145, 18.234], [8.422, 3.946, 18.156], [8.439, 0.358, 13.492], [6.545, 3.798, 22.19], [6.548, -0.014, 23.722], [1.294, 1.132, 23.295], [8.294, 10.165, 21.901], [3.556, 3.198, 15.709], [0.932, 9.722, 14.88], [1.43, 5.802, 19.282], [2.184, 0.743, 16.592], [8.386, 2.922, 16.288], [6.572, 10.3, 18.503], [8.296, 6.388, 23.286], [4.792, 7.636, 21.708], [1.296, 10.167, 21.894], [5.246, 2.318, 16.193], [3.045, 2.428, 23.67], [8.291, 2.388, 21.71], [10.079, 3.383, 20.016], [10.695, -0.014, 16.845], [6.548, 7.678, 23.664], [8.295, 1.136, 23.294], [4.797, 10.163, 21.907], [3.046, 3.796, 22.194], [1.424, 3.461, 17.786], [9.469, 6.017, 19.821], [2.923, 0.955, 19.28], [6.695, 6.666, 18.914], [6.546, 9.05, 22.192], [10.045, 9.052, 22.18], [3.217, 9.824, 17.797], [6.462, 0.779, 13.462], [2.665, 8.319, 13.314], [4.796, 6.383, 23.291], [3.04, 7.681, 23.661], [10.038, 2.432, 23.672], [8.292, 7.638, 21.701], [1.405, 7.808, 19.542], [4.831, 0.785, 14.819], [10.047, 5.243, 23.714], [4.795, 4.912, 21.901], [1.829, 1.665, 14.213], [10.046, 7.683, 23.651], [4.832, 7.538, 19.549], [4.792, 2.384, 21.711], [3.044, 9.049, 22.186], [6.498, 1.125, 19.948], [6.579, 3.655, 19.962], [2.991, 3.463, 20.051], [8.109, 9.097, 18.086], [8.413, 7.623, 19.605], [10.047, -0.012, 23.712], [6.546, 5.236, 23.714], [10.104, 8.722, 20.063], [0.34, 6.736, 14.51], [8.221, 2.446, 19.548], [3.041, -0.014, 23.715], [6.566, 3.926, 16.449], [8.295, 4.915, 21.898], [1.298, 7.637, 21.697], [6.543, 2.429, 23.665], [10.044, 3.8, 22.195], [7.778, 1.479, 17.733], [3.118, 8.861, 20.077], [4.564, 2.14, 19.597], [4.494, 5.58, 19.416], [6.191, 4.847, 18.241], [4.63, 3.411, 18.026], [0.824, 8.273, 13.615], [10.406, 1.109, 18.566], [5.041, 7.547, 15.913], [1.249, 4.178, 14.777], [9.17, 6.957, 17.522], [9.587, 4.67, 16.026], [3.625, 9.061, 15.893], [10.213, 1.03, 13.628], [0.968, 10.266, 12.531], [3.465, 0.344, 12.462], [2.941, -0.077, 14.38], [4.762, 7.076, 14.007], [6.175, 9.588, 12.528], [1.284, 9.174, 17.963], [10.062, 1.719, 15.699], [1.847, 2.715, 15.687], [3.122, 7.363, 18.248], [6.529, 8.901, 20.108], [1.212, 5.847, 16.812], [2.988, 5.178, 18.074]]}, "run_times": ["melt and quench of 2 cells with the learned potential PET-MAD, 64 runs (168 atoms): 2,771 to 4,837 s each on 4 vCPUs (AMD EPYC, Intel Xeon).", "r²SCAN relaxation, 128 runs (168 atoms): 106 to 725 s each on 16 vCPUs (AMD EPYC, Intel Xeon).", "HSE06 single point, 4 runs (168 atoms): 511 to 561 s each on 16 vCPUs (AMD EPYC)."]}